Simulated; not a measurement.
{"formula": "BaCuSF", "space_group": "P4/nmm", "property": "relaxed structure and ground state", "method": {"name": "r²SCAN-L", "program": "VASP 6.6.1", "in_general": "The crystal is relaxed with density functional theory in VASP, a plane-wave PAW code, using r²SCAN-L, a meta-GGA functional that takes the density's Laplacian in place of the orbitals' kinetic energy, with spin. DFT starts from a learned potential's guess (PET-MAD or PET-OMat) where that lies near the starting structure, and from the starting structure too where the guess goes far. A few collinear magnetic orders are tried wherever a moment survives, and the relaxation keeps the starting symmetry unless such an order lowers it. All this is at 0 K, for perfectly ordered crystals, without zero-point energy, spin–orbit coupling, a Hubbard U or long-range dispersion forces. VASP gives the energies, forces and stresses, and our own optimiser moves the atoms and the cell, with the stress corrected for the finite cutoff. With moments it converges badly in VASP at these settings. In our tests on 16 small magnets a tenth of its runs failed, and only four crystals had a result after four or more hours on 16 CPUs. Four elements that it doesn't take here converged in it to energies that seem too low by over 0.1 eV per atom, and a compound could do the same.", "caveats": ["In our tests this functional took one or more elements, which it isn't run on, to energies that seem too low by over 0.1 eV per atom. A compound could do the same."]}, "structure": {"origin_choice": 2, "cell": {"a": 4.1, "c": 9.046}, "sites": [["Ba", "2c", 0.25, 0.25, 0.321], ["Cu", "2a", 0.75, 0.25, 0], ["S", "2c", 0.25, 0.25, 0.8548], ["F", "2b", 0.75, 0.25, 0.5]], "relaxed_in": "r²SCAN-L", "starting_structure": "a calculated one from the Materials Project", "before_relaxation": {"space_group": "P4/nmm", "origin_choice": 2, "cell": {"a": 4.13, "c": 9.106}, "sites": [["Ba", "2c", 0.25, 0.25, 0.3199], ["Cu", "2a", 0.75, 0.25, 0], ["S", "2c", 0.25, 0.25, 0.8565], ["F", "2b", 0.75, 0.25, 0.5]]}}, "values": {"volume_Å3_per_atom": 19.01, "density_g_per_cm3": 5.5, "formation_energy_eV_per_atom": -2.194, "band_gap_eV": 1.8, "least_direct_gap_eV": 1.8, "magnetic_order": "none"}, "notes_on_the_results": {"notes": ["Relaxed BaCuSF: space group P4/nmm, 8 atoms in the primitive cell, 19.01 Å³ per atom, 5.50 g/cm³", "Neighbours: Ba has 4 F at 2.61 Å and 4 S at 3.31 Å [BaF₄S₄ square antiprism]. Cu has 4 S at 2.43 Å and 4 Cu at 2.90 Å [CuS₄ tetrahedron, angles 107 to 115°]. S has 4 Cu at 2.43 Å and 4 Ba at 3.31 Å. F has 4 Ba at 2.61 Å. The shortest Ba–Cu distance is 3.55 Å.", "Formation energy: −2.194 eV per atom, from bcc Ba (space group Im-3m), fcc Cu (space group Fm-3m), orthorhombic S₈ (space group Fddd) and F₂ molecules.", "Magnetism: no moments survive from a start with parallel spins.", "Band gap (r²SCAN-L): 1.80 eV, direct, at Γ."]}, "run_times": {"this_calculation": ["VASP, r²SCAN-L single point, 2 runs (8 atoms): 3.6 min (32 k-points, spin-polarised, light settings) and 3.7 min (128 k-points) on 4 vCPUs (AMD EPYC).", "The learned potential PET-OMat, finite-difference Hessian to precondition DFT's relaxation (8 atoms): 10 s on 4 vCPUs (AMD EPYC).", "VASP, r²SCAN-L relaxation (8 atoms, 32 k-points, 3 steps): 5.2 min on 4 vCPUs (AMD EPYC).", "VASP, r²SCAN-L single point with band energies (8 atoms, 64 k-points, bands at 66 k-points): 4.9 min on 4 vCPUs (AMD EPYC).", "Together these used 70 vCPU-minutes."]}}